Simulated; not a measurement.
{"formula": "MgMn3TiO8", "space_group": "P1", "property": "effective masses", "method": {"name": "r²SCAN+U without spin–orbit coupling or phonons, as the bare bands' conductivity masses, averaged over each edge's carriers at 300 K", "program": "The DFT code and BoltzTraP2 26.3.1"}, "notes": ["A carrier's mass is the harmonic mean over directions.", "The distance to the next band is the least at one k-point, among the states within 0.1 eV of the edge.", "The moments are held in their order, which a real crystal may have lost at 300 K. Another order, even of nearly the same energy, can halve or double a heavy mass.", "Values are capped at 50 mₑ. A heavier mass is only rough, and the interpolation's noise can make it far too light.", "These masses can depend strongly on the U, and with the same U two codes differed by a quarter in one of our tests. Real carriers in such a crystal may hop as small polarons, which are left out.", "The remaining notes are on the crystal's structure and ground state.", "In our tests on oxides, the gap in r²SCAN with a U missed measured ones by 0.5 eV on average, and was about as often too wide as too narrow.", "r²SCAN+U can choose the wrong magnetic order, or give one to a crystal that really has none."], "caution": "Some of these results are doubtful; see the notes after them.", "values": {"electron_mass_mₑ": 2.1, "electron_masses_by_direction_mₑ": {"at 18° from a": 1.1, "at 11° from [111]": 2.4, "at 17° from [1−11]": 10}, "electron_density_of_states_mass_mₑ": 2.3, "effective_density_of_conduction_states_at_300_K_per_cm3": 8.7e+19, "distance_to_the_next_conduction_band_of_its_spin_eV": 0.43, "hole_mass_mₑ": 3.6, "hole_masses_by_direction_mₑ": {"at 2° from [011]": 1.3, "at 19° from the normal to the bc plane": 18, "at 18° from [1−11]": "over 50"}, "hole_density_of_states_mass_mₑ": 6.3, "effective_density_of_valence_states_at_300_K_per_cm3": 3.9e+20, "distance_to_the_next_valence_band_of_its_spin_eV": 0.1}, "structure": {"cell": {"a": 5.758, "b": 5.851, "c": 5.871, "alpha": 118.32, "beta": 117.52, "gamma": 91.08}, "sites": [["Mg", "1a", 0, 0, 0], ["Mn", "1a", 0.1272, 0.3757, 0.7494], ["Mn", "1a", 0.6166, 0.3754, 0.7515], ["Mn", "1a", 0.6226, 0.8773, 0.2435], ["Ti", "1a", 0.625, 0.3986, 0.2566], ["O", "1a", 0.3826, 0.5861, 0.7538], ["O", "1a", 0.3992, 0.1807, 0.7976], ["O", "1a", 0.4117, 0.1517, 0.2959], ["O", "1a", 0.4161, 0.6332, 0.2538], ["O", "1a", 0.8235, 0.5971, 0.1832], ["O", "1a", 0.8411, 0.1279, 0.2484], ["O", "1a", 0.8594, 0.5894, 0.7159], ["O", "1a", 0.8688, 0.1557, 0.744]], "relaxed_in": "r²SCAN+U (U = 1.7 eV on Mn and 1.4 eV on Ti)", "starting_structure": "a calculated one from the Materials Project"}, "ground_state": {"method": "r²SCAN+U", "program": "dft", "energy_above_hull_meV_per_atom": 94, "magnetic_order": "antiferromagnetic", "kind_of_order_is_decided_in_this_method": false}, "notes_on_the_results": {"notes": ["Holes: 1.31 mₑ at 2° from [011], 18.3 at 19° from the normal to the bc plane and 60 at 18° from [1−11], with a harmonic mean of 3.58. Their density-of-states mass, with all bands and valleys, is 6.26 mₑ. At the edge's own wavevector, the next band of its spin lies 0.16 eV lower. Among the states within 0.1 eV of the edge, that vertical distance falls to about 0.10 eV.", "The gap of these bands, 1.05 eV, is well under HSE06's, 2.25, but HSE06 can overstate the gaps of such compounds, so either may be the nearer.", "The magnetic cell is twice as large as the crystal's primitive cell. That folds the bands, so the next band can be the same one, brought from another wavevector.", "The remaining notes are on the crystal's structure and ground state.", "The magnetic order is undecided, since the lowest states are too close to rank with confidence.", "The gap depends on the order: in r²SCAN+U and on the same k-points, another state, with a net moment of 3.0 μB per formula unit, has a gap that is 0.25 eV narrower."], "on_the_method": {"known_error": "We have no test on magnets or on bands as narrow as its holes', whose masses depend strongly on the functional and the U, and whose real carriers often hop as small polarons."}}, "run_times": {"this_property": ["r²SCAN+U single point with band energies, 5 runs (26 atoms, 140 k-points, spin-polarised): from 63 s (bands at 99 k-points) to 6.8 min (bands at 320 k-points) on 16 vCPUs, summing to 14 min.", "BoltzTraP2, band interpolation and Boltzmann transport (26 atoms, 8 bands, 618 irreducible k-points): 10 s on 4 vCPUs (Intel Xeon).", "Together these used 3.8 vCPU-hours."]}}